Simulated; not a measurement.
{"step": "BH3* → BH2* + H*", "covered_by": "acac*, 4 in the cell, or 2.3 a nm²", "abbreviations": {"acac": "acetylacetonate, C5H7O2"}, "face": "Mo(110)", "about": "Part of a network of reactions for the thermal atomic layer deposition of Mo on itself. The slab was cut from the crystal at rev-vdW-DF2's lattice (a = 3.149 Å), and is 6.7 Å thick, with its lowest 50% of atoms held. In rev-vdW-DF2's tests of this slab with Cl, CO and an adatom, a finer k-mesh than the energies' moved an energy of adsorption by up to 0.03 eV (1.5%), a wider cell (where the site was the same) by 0.02 eV (0.8%), and more held layers by 0.02 eV (0.9%), where the percentages are of those energies' mean size. ", "method": "Plane-wave PAW DFT in our DFT code. rev-vdW-DF2 made the structures and vibrations, from starts that learned potentials proposed, and r²SCAN+rVV10, optB88-vdW and RPBE are single points on those structures. optB88-vdW is close kin to rev-vdW-DF2, so their agreement shows little. RPBE has no dispersion, so it binds large fragments too weakly, to the slab and to each other. A star marks what is adsorbed. Energies are electronic, with no zero-point energy unless they say so. PET-MAD ran with D3 dispersion. The slab is Mo100, with its lowest 50 atoms held, in a cell of 1.75 nm² by 25 Å, with a dipole correction. Its k-mesh is 2×2 shifted for structures and 3×3 for energies, which are extrapolated from a Gaussian smearing of 0.2 eV. Each energy had a search for lower electronic states. rev-vdW-DF2's also tested for a magnet, and the other methods have spin only where it found one. In a bond or a structure the slab's atoms are marked (s) and the layer's (l), and z is from the slab's highest atom under the layer alone. Atoms count as bonded within 1.22 times the sum of their covalent radii plus 0.1 Å, and hollows of different stacking aren't told apart. Wavenumbers are with the slab held still, so by the reduced mass the stretch of a bond to one of its atoms is too low, by up to about half where that atom is much the lighter. The layer is held still too, so the stretch of a heavy atom's bond to one of its light atoms can be several times too low. The layer's copies are spectators, and whatever the equation names is added to them. Every structure has that same count, which stay whole on the slab but are arranged anew, and its energy is taken against the layer alone, as its own search arranged it, which needn't be the lowest way. What is added can squeeze the spectators into the rest of a small cell, which can cost more than on a wide face at this coverage. Only a metal atom that is added, bare or in a complex, may bond to spectators, and not if one of its ligands is their like. Any other bond to one counts as another species, and so as another step. Whether such a layer would form, or last at a process's temperature, isn't tested here. Each reactant and product is at its lowest found, in a cell of its own with the whole layer.", "the_layer_alone_in_rev-vdW-DF2": {"copies_by_their_bonds": {"C to 1 Mo (×2); C to 2 Mo; O to 2 Mo (×2)": 3, "C to 2 Mo (×3); O to 2 Mo; O to 3 Mo": 1}}, "search": "The learned potential PET-MAD began 18 scans and 40 guesses with the bonds half made, tried tops in 64 further arrangements of the spectators, and refined the lowest. DFT tried 3 of its lowest paths, and a lower one may exist. Moves between sites, of the spectators too, are taken to be faster than the step.", "known_errors": ["Against 15 barriers of small molecules on Ru, Rh, Ir and NiAl, derived from measurements (three are those of functionals that match molecular beams, one of them RPBE), the mean absolute error was 0.41 eV (46% of the mean size) in rev-vdW-DF2, 0.50 (55%) in r²SCAN+rVV10, 0.35 (39%) in optB88-vdW and 0.16 (18%) in RPBE. On average rev-vdW-DF2 put the 7 from the gas 0.56 eV (77%) too low, the 5 splittings on the surface 0.29 eV (31%) too low and the 3 recombinations 0.28 eV (22%) too high. In rev-vdW-DF2, 29 differences between them of over 0.2 eV (0.87 on average) were 58% off, and 86% had the right sign. So rev-vdW-DF2 missed our pass mark (0.2 eV and 25%, with differences under 50% off and 85% right in sign). RPBE met it. Trends between faces are barely tested. No measured case had a halogen, a precursor or a large ligand, or was on Mo or a silicide.", "That check is of clean faces. Among spectators only two values were checked, water's binding among O on Ru and CO's barrier to burning among O on Rh (with 0.44 of a layer, against the measured 0.5), and the mean absolute error was 0.18 eV (20% of the mean size) in rev-vdW-DF2, 0.33 (37%) in r²SCAN+rVV10, 0.18 (21%) in optB88-vdW and 0.27 (30%) in RPBE. These are too few for a pass.", "A lower arrangement may exist. A fragment that is no step's reactant has seldom had such a start.", "Of 161 random states and tops on covered faces, a search twice as long from another seed found one lower by over 0.1 eV for 29 (18%), by 1.12 eV at most, and only a higher one for 25. It found one for 1 of the 2 that had none.", "In 14 random cases with no spin in the narrower cells, VASP's r²SCAN+rVV10 gave the saddles' heights over their two ends within 0.008 eV of this program's on average (1.0% of their mean size), and 0.04 eV at worst."], "outcome": "The top is a saddle that was converged on DFT's forces, with a negative curvature along its mode. DFT relaxations from its two sides gave the structures before and after it. Those could stop at 0.05 eV/Å, so either may be a shelf and no true minimum.", "top_above_the_reactants_eV": {"covered": {"rev-vdW-DF2": 0.47, "r²SCAN+rVV10": 0.36, "optB88-vdW": 0.62, "RPBE": 0.45, "range": "0.26 eV, 55% of their mean size (0.26 eV without RPBE)"}, "clean": {"rev-vdW-DF2": 0.4, "r²SCAN+rVV10": 0.36, "optB88-vdW": 0.42, "RPBE": 0.35}}, "top_above_the_free_molecule_eV": {"covered": {"rev-vdW-DF2": -2.47, "r²SCAN+rVV10": -2.86, "optB88-vdW": -2.11, "RPBE": -1.75, "range": "1.11 eV, 48% of their mean size (0.75 eV without RPBE)", "signs": "agree"}, "clean": {"rev-vdW-DF2": -2.57, "r²SCAN+rVV10": -2.82, "optB88-vdW": -2.39, "RPBE": -2.09}}, "top_above_the_products_eV": {"covered": {"rev-vdW-DF2": 0.48, "r²SCAN+rVV10": 0.57, "optB88-vdW": 0.43, "RPBE": 0.31, "range": "0.26 eV, 58% of their mean size (0.14 eV without RPBE)"}, "clean": {"rev-vdW-DF2": 0.59, "r²SCAN+rVV10": 0.65, "optB88-vdW": 0.59, "RPBE": 0.55}}, "reaction_energy_eV": {"covered": {"rev-vdW-DF2": 0.0, "r²SCAN+rVV10": -0.21, "optB88-vdW": 0.19, "RPBE": 0.14, "range": "0.40 eV, 296% of their mean size (0.40 eV without RPBE)", "signs": "differ"}, "clean": {"rev-vdW-DF2": -0.2, "r²SCAN+rVV10": -0.29, "optB88-vdW": -0.17, "RPBE": -0.19}}, "rise_of_the_top_from_the_clean_face_eV": {"rev-vdW-DF2": 0.11, "r²SCAN+rVV10": -0.04, "optB88-vdW": 0.28, "RPBE": 0.33, "range": "0.37 eV, 195% of their mean size (0.32 eV without RPBE)", "signs": "differ"}, "rates": {"about": "By transition-state theory, at kT/h over the highest in free energy of the top and the two sides, with no tunnelling, diffusion or count of equivalent paths. Where two fragments meet, a constant is per site, and is to be multiplied by both coverages. The adsorbate's atoms vibrate harmonically on a rigid slab, with imaginary modes and those under 50 cm⁻¹ raised to that, which understates the entropy of what is loosely bound. They leave out the layer's own vibrations and the entropy of its arrangements.", "°C": [200, 300, 400], "forward": {"rev-vdW-DF2_zero_point_change_to_the_top_eV": -0.09, "rev-vdW-DF2_prefactor_over_the_top_at_300_°C_per_s": "1.8e+13", "log10_rate_constant_per_s": {"rev-vdW-DF2": [9.1, 9.9, 10.5], "r²SCAN+rVV10": [10.3, 10.9, 11.3], "optB88-vdW": [7.5, 8.6, 9.3], "RPBE": [9.4, 10.1, 10.7], "range": [2.8, 2.3, 2.0], "range_without_RPBE": [2.8, 2.3, 2.0]}}, "backward": {"rev-vdW-DF2_zero_point_change_to_the_top_eV": 0.0, "rev-vdW-DF2_prefactor_over_the_top_at_300_°C_per_s": "6.5e+12", "log10_rate_constant_per_s": {"rev-vdW-DF2": [7.7, 8.6, 9.2], "r²SCAN+rVV10": [6.7, 7.8, 8.6], "optB88-vdW": [8.2, 9.0, 9.6], "RPBE": [9.5, 10.1, 10.5], "range": [2.8, 2.3, 1.9], "range_without_RPBE": [1.5, 1.2, 1.0]}}, "from_the_gas": {"about": "Of an ideal gas that is trapped at every collision, and then either leaves or takes this step, on 15 sites a nm². It assumes a free way to where the path begins, which may be a ready hole in the layer, so the real chance may be orders of magnitude lower.", "collisions_per_site_and_s_at_10_Pa": [22000.0, 20000.0, 18000.0], "log10_chance_per_collision_if_the_way_in_is_free": {"rev-vdW-DF2": [0.0, 0.0, 0.0], "r²SCAN+rVV10": [0.0, 0.0, 0.0], "optB88-vdW": [0.0, 0.0, 0.0], "RPBE": [0.0, 0.0, 0.0], "range": [0.0, 0.0, 0.0], "range_without_RPBE": [0.0, 0.0, 0.0]}}}, "in_rev-vdW-DF2": {"apart": {"BH3*": "B to 3 Mo; H to 1 Mo (×3)", "BH2*": "B to 4 Mo; H to 1 Mo (×2)", "H*": "H to 3 Mo"}, "along_the_path": {"before": {"eV_against_the_top_on_the_structures_mesh": -0.08, "parting_B1–H4_Å": 1.31, "bonded": "B to 3 Mo; H to 2 Mo; H to 1 Mo"}, "top": {"eV_against_the_top_on_the_structures_mesh": 0.0, "parting_B1–H4_Å": 1.78, "bonded": "B to 3 Mo; H to 1 Mo; H to 2 Mo"}, "after": {"eV_against_the_top_on_the_structures_mesh": -0.23, "parting_B1–H4_Å": 2.56, "bonded": "B to 3 Mo; H to 1 Mo; H to 3 Mo"}}, "at_the_top": {"bonds_to_the_slab_Å": {"B1–Mo(s)": [2.25, 2.33, 2.49], "H2–Mo(s)": [1.86], "H4–Mo(s)": [1.88, 2.0]}, "own_bonds_Å": {"B1–H2": 1.33, "B1–H3": 1.2}, "bader_charge_e": -0.91, "bader_charges_e": {"B1": 0.52, "H2": -0.49, "H3": -0.58, "H4": -0.36}, "work_function_eV": {"the_layer_alone": 3.74, "with_it": 3.68}, "wavenumbers_cm-1": "573i 235 331 366 517 723 799 989 1367 1447 1597 2514", "to_the_nearest_spectators_Å": ["H4–H(l) 2.58", "B1–C(l) 2.92", "H2–H(l) 2.97"], "structure_Å": "B1 0.00 0.00 1.55; H2 1.21 0.57 1.60; H3 -0.10 -0.28 2.72; H4 0.37 -1.70 1.21; Mo(s) -0.87 -1.34 -0.14; Mo(s) -1.72 1.23 0.23; Mo(s) 0.87 1.26 -0.10; Mo(s) 1.85 -1.41 -0.10; H(l) 0.35 -3.66 2.90; C(l) -2.60 1.13 2.23; H(l) 4.14 0.53 2.05"}}, "notes": ["Some of the clean face's values are from a cell of another width."], "doubts": ["The barrier to getting through the layer from the gas has no estimate here, and may be what limits this step."], "run_times": ["a search for a fragment's layers with the learned potential PET-MAD (212 atoms): 4,289 s on 16 vCPUs (AMD EPYC).", "anneals by molecular dynamics, and relaxations with a learned potential, and not DFT (156 atoms): 136 s on one shared H100.", "relaxations with a learned potential, and not DFT (156 atoms): 3 s on one shared H100.", "rev-vdW-DF2 relaxation of a slab in our DFT code, 4 runs (156 atoms): 498 to 811 s each on 16 vCPUs (AMD EPYC).", "a run of our DFT code that needed more memory, 3 runs (156 to 160 atoms): 304 to 934 s each on 16 vCPUs (AMD EPYC, Intel Xeon).", "rev-vdW-DF2 single point on a slab in our DFT code, with a search for lower electronic states, 3 runs (156 to 160 atoms): 426 to 485 s each on 32 vCPUs (AMD EPYC, Intel Xeon).", "a search for a fragment's poses with the learned potential PET-MAD (104 atoms): 94 s on 16 vCPUs (AMD EPYC).", "a search for a step's saddles with the learned potential PET-MAD, 2 runs (104 to 160 atoms): 307 to 2,840 s each on 16 vCPUs (AMD EPYC, Intel Xeon).", "a search for a fragment's poses among spectators with the learned potential PET-MAD (160 atoms): 1,351 s on 16 vCPUs (Intel Xeon).", "rev-vdW-DF2 search for a saddle and its ends in our DFT code, with the learned potential PET-MAD choosing the steps (160 atoms): 7,594 s on 16 vCPUs (Intel Xeon).", "r²SCAN+rVV10 single point on a slab in our DFT code, with a search for lower electronic states, 2 runs (156 to 160 atoms): 420 to 522 s each on 16 vCPUs (AMD EPYC, Intel Xeon).", "optB88-vdW single point on a slab in our DFT code, with a search for lower electronic states, 2 runs (156 to 160 atoms): 179 to 180 s each on 16 vCPUs (AMD EPYC).", "RPBE single point on a slab in our DFT code, with a search for lower electronic states, 2 runs (156 to 160 atoms): 103 to 149 s each on 16 vCPUs (AMD EPYC).", "rev-vdW-DF2 single point on a slab in our DFT code, with a search for lower electronic states (156 atoms): 78 s on 16 vCPUs (AMD EPYC).", "rev-vdW-DF2 force constants of an adsorbate by finite differences in our DFT code (160 atoms): 2,443 s on 16 vCPUs (Intel Xeon)."]}